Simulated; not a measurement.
{"conductor": "MoSi2 (C11b)", "boundary": "(112)[1-10] symmetric tilt boundary", "disorientation_deg": 60, "guest": "Cl in place of Si", "series": ["The resistance that guests add to the (112)[1-10] symmetric tilt boundary of MoSi2 (C11b)", "The resistance that Cl adds to conductors' grain boundaries"], "method": "Landauer transmission at zero bias between two semi-infinite perfect crystals, from plane-wave PAW DFT in our DFT code, in r²SCAN, PBEsol and LAK (the meta-GGA of Lebeda, Aschebrock and Kümmel), all on one structure. The junction's potential comes from a slab of 107 atoms, with about 25 Å or more of each crystal, k-points that span 38 Å or more, a Gaussian smearing of 0.1 eV and no search for lower electronic states. The program then solved that slab again with Fermi–Dirac occupations at 300 K, on k-points that it chose for an error of 1% in the resistance (1024 inequivalent ones in r²SCAN, where the table of runs counts the first run's). Each crystal's potential comes from a bulk run of its own. The plane waves fade out smoothly around 450 eV in r²SCAN, 390 eV in PBEsol and 570 eV in LAK. The conductance per area, G, is averaged over the electrons' energies at 300 K, with the atoms at rest, and is summed over 1,465 inequivalent k-points in r²SCAN, which the program refined. With G₁ and G₂ the perfect crystals' ballistic conductances, the specific resistance is 1/G − (1/G₁ + 1/G₂)/2, a formula that takes the arriving electrons' directions to be randomised. 1 fΩ m² is 10⁻¹⁵ Ω m². Those sizes and methods are of the cell with 4.89 guests per nm². The clean boundary has the same cutoffs, in its own repeat.", "structure_found_by": "The clean boundary is flat, ordered and at 0 K. 1,605 trials on interatomic potentials, ranked by the learned potential PET-MAD, proposed its forms, at the crystal's own composition. r²SCAN relaxed the best in a periodic bicrystal, whose boundaries are about 14 Å apart, and this is the lowest that ended soundly, or the simplest that ties with it. It was then set between two perfect crystals at r²SCAN's lattice, which were held at the offset of that bicrystal's grains, and r²SCAN relaxed the 21 Å between them again, in a slab with about 7 Å or more of each. At 1.22 guests per nm², a learned potential proposed the guest's sites, r²SCAN relaxed 5 of them, and the lowest sound one was taken. Each denser cell starts from that site in a smaller repeat, with no new search, so it needn't be the lowest form at its coverage, and whether it would form wasn't calculated. Every cell was relaxed as a bicrystal with guests at one of its two boundaries, whose grains could part and slide, and then between perfect crystals as the clean one was. The guests are an ordered array, and not a random one. The dilute guest had no moment over 0.1 μB, so no cell has spin.", "tests": "On 15 ordered grain boundaries in 11 conductors, 25 Å of each crystal in the slab changed the resistance by at most 0.5%. Relaxing a region about 10 Å thicker around each of those boundaries changed its resistance by at most 2%. As a second code, SIESTA with TBtrans repeated 200 of our smaller ordered boundaries in PBEsol, on the same structures and by the same formula. Of those, 95 had a guest, and 183 were drawn at random. It gave no result on 2 more. Our DFT code's whole resistance differed from SIESTA's by a median 1.3%, and by at most 20%. In seven null tests, in which the guest was the host's own atom in a shaken supercell, the resistance came within 1.5% of the clean boundary's, and our margin for a real change is twice that. Without the refined run, what the guests add in the main method moved by a median 0.2% of the clean boundary's resistance, and by at most 3%, in 51 cells of 19 cases. A null test at copper's coherent twin was then 3.6% off, so without that run the margin is 7% at a boundary that reflects under a tenth. None of those 51 cells was of this crystal.", "lab_check": "We found no usable measurement of what a known amount of an impurity adds to a boundary's resistance. On elemental metals' clean boundaries this method missed its lab check, as in earlier studies, since real polycrystals resisted up to several times as much.", "the_dilute_site": {"about": "In r²SCAN, PBEsol and RPBE, on r²SCAN's structures, scaled to each method's lattice, at a fixed length and at 0 K. A negative energy favours the boundary over the guest's lowest such site in the bulk. This crystal's defects settle slowly with the cell, but for Si sites at this twin the errors of the bulk's cell and of the boundary's mostly cancel. In 20 tests, twice the area moved such an energy by about 0.04 eV on average (3 to 6% of the mean size), and by 0.2 eV at most. The lab check above isn't of these energies.", "sort": "in place of Si", "distance_from_the_boundary's_plane_A": 0.9, "segregation_energy_eV": {"r²SCAN": -1.31, "PBEsol": -1.06, "RPBE": -1.04}}, "by_coverage": [{"guests_per_nm2": 1.22, "guests'_spacing_along_their_rows_and_between_those_A": [9.1, 9.1], "doubts": ["Some of these results are doubtful; see the notes after them."], "results": {"r²SCAN": {"specific_resistance_fOhm_m2": 17.3, "conductance_per_fOhm_m2": 0.04003, "perfect_crystal's_ballistic_conductance_per_fOhm_m2": 0.13, "percent_of_channels_reflected": 69.2, "program's_estimate_of_the_k_sum's_error_in_the_conductance_percent": 1.0}, "PBEsol": {"specific_resistance_fOhm_m2": 16.0, "conductance_per_fOhm_m2": 0.04365, "perfect_crystal's_ballistic_conductance_per_fOhm_m2": 0.144, "percent_of_channels_reflected": 69.7, "program's_estimate_of_the_k_sum's_error_in_the_conductance_percent": 1.0}, "LAK": {"specific_resistance_fOhm_m2": 19.5, "conductance_per_fOhm_m2": 0.03556, "perfect_crystal's_ballistic_conductance_per_fOhm_m2": 0.116, "percent_of_channels_reflected": 69.4, "program's_estimate_of_the_k_sum's_error_in_the_conductance_percent": 0.9}}, "clean_boundary's_specific_resistance_fOhm_m2": {"r²SCAN": 14.8, "PBEsol": 13.7, "LAK": 16.4}, "added_resistance_fOhm_m2": {"r²SCAN": 2.4, "PBEsol": 2.3, "LAK": 3.1}, "added_as_percent_of_the_clean": {"r²SCAN": 16, "PBEsol": 17, "LAK": 19}, "agreement": "All 3 methods with a value have it raise the resistance, by 16% to 19%.", "in_r²SCAN": {"guest's_neighbours_within_1.25_times_its_shortest_bonds_A": {"Si": [2.17, 2.55, 2.72], "Mo": [2.48, 2.58, 2.69]}, "widening_over_the_clean_boundary_A": 0.02, "grains'_slide_from_the_start_A": 0.05, "largest_change_in_a_distance_under_3.5_A_from_the_start_A": 0.02, "guest's_Bader_charge_e": -0.9}, "notes_on_the_results": {"doubts": ["In r²SCAN and PBEsol and LAK this cell or the clean one lacks the second, refined self-consistent run, so their difference is less sure.", "That matters more in this crystal. ", "In the transmission's longer slab r²SCAN leaves a force of 0.11 eV/Å on a relaxed atom.", "In r²SCAN, PBEsol and LAK: a crystal has few channels. "]}}, {"guests_per_nm2": 2.44, "guests'_spacing_along_their_rows_and_between_those_A": [6.4, 6.4], "doubts": ["Some of these results are doubtful; see the notes after them."], "results": {"r²SCAN": {"specific_resistance_fOhm_m2": 15.2, "conductance_per_fOhm_m2": 0.04364, "perfect_crystal's_ballistic_conductance_per_fOhm_m2": 0.13, "percent_of_channels_reflected": 66.4, "program's_estimate_of_the_k_sum's_error_in_the_conductance_percent": 1.0}, "PBEsol": {"specific_resistance_fOhm_m2": 14.2, "conductance_per_fOhm_m2": 0.04739, "perfect_crystal's_ballistic_conductance_per_fOhm_m2": 0.144, "percent_of_channels_reflected": 67.2, "program's_estimate_of_the_k_sum's_error_in_the_conductance_percent": 1.0}, "LAK": {"specific_resistance_fOhm_m2": 17.1, "conductance_per_fOhm_m2": 0.03886, "perfect_crystal's_ballistic_conductance_per_fOhm_m2": 0.116, "percent_of_channels_reflected": 66.6, "program's_estimate_of_the_k_sum's_error_in_the_conductance_percent": 0.9}}, "clean_boundary's_specific_resistance_fOhm_m2": {"r²SCAN": 14.8, "PBEsol": 13.7, "LAK": 16.4}, "added_resistance_fOhm_m2": {"r²SCAN": 0.4, "PBEsol": 0.5, "LAK": 0.8}, "added_as_percent_of_the_clean": {"r²SCAN": 2, "PBEsol": 3, "LAK": 5}, "agreement": "The change is within our margin of 3% in some of the methods.", "in_r²SCAN": {"guest's_neighbours_within_1.25_times_its_shortest_bonds_A": {"Si": [2.19, 2.61, 2.71], "Mo": [2.45, 2.6, 2.65]}, "widening_over_the_clean_boundary_A": 0.04, "grains'_slide_from_the_start_A": 0.22, "largest_change_in_a_distance_under_3.5_A_from_the_start_A": 0.47, "guest's_Bader_charge_e": -0.88}, "notes_on_the_results": {"doubts": ["In r²SCAN and PBEsol and LAK this cell or the clean one lacks the second, refined self-consistent run, so their difference is less sure.", "That matters more in this crystal. ", "In the transmission's longer slab r²SCAN leaves a force of 0.11 eV/Å on a relaxed atom.", "In r²SCAN, PBEsol and LAK: a crystal has few channels. "]}}, {"guests_per_nm2": 4.89, "guests'_spacing_along_their_rows_and_between_those_A": [4.5, 4.5], "doubts": ["Some of these results are doubtful; see the notes after them."], "results": {"r²SCAN": {"specific_resistance_fOhm_m2": 19.2, "conductance_per_fOhm_m2": 0.03727, "perfect_crystal's_ballistic_conductance_per_fOhm_m2": 0.13, "percent_of_channels_reflected": 71.4, "program's_estimate_of_the_k_sum's_error_in_the_conductance_percent": 0.7}, "PBEsol": {"specific_resistance_fOhm_m2": 17.8, "conductance_per_fOhm_m2": 0.04049, "perfect_crystal's_ballistic_conductance_per_fOhm_m2": 0.144, "percent_of_channels_reflected": 72.0, "program's_estimate_of_the_k_sum's_error_in_the_conductance_percent": 0.8}, "LAK": {"specific_resistance_fOhm_m2": 21.8, "conductance_per_fOhm_m2": 0.03293, "perfect_crystal's_ballistic_conductance_per_fOhm_m2": 0.116, "percent_of_channels_reflected": 71.7, "program's_estimate_of_the_k_sum's_error_in_the_conductance_percent": 0.8}}, "clean_boundary's_specific_resistance_fOhm_m2": {"r²SCAN": 14.8, "PBEsol": 13.6, "LAK": 16.3}, "added_resistance_fOhm_m2": {"r²SCAN": 4.4, "PBEsol": 4.2, "LAK": 5.5}, "added_as_percent_of_the_clean": {"r²SCAN": 30, "PBEsol": 31, "LAK": 33}, "agreement": "All 3 methods with a value have it raise the resistance, by 30% to 33%.", "in_r²SCAN": {"guest's_neighbours_within_1.25_times_its_shortest_bonds_A": {"Si": [2.2, 2.57, 2.63, 2.73], "Mo": [2.46, 2.56, 2.66]}, "widening_over_the_clean_boundary_A": 0.08, "grains'_slide_from_the_start_A": 0.29, "largest_change_in_a_distance_under_3.5_A_from_the_start_A": 0.2, "guest's_Bader_charge_e": -0.89}, "notes_on_the_results": {"doubts": ["In the transmission's longer slab r²SCAN leaves a force of 0.12 eV/Å on a relaxed atom.", "In r²SCAN, PBEsol and LAK: a crystal has few channels. "]}}], "the_boundary": {"about": "In r²SCAN, for the clean boundary in the periodic bicrystal. A bond joins unlike atoms within 3.28 Å. An atom is disturbed if its neighbours lie, as a root mean square, over a tenth of the shortest bond from their places in either grain.", "lattice_constants_A": [3.202, 3.202, 7.818], "energy_J_m2": 1.623, "excess_volume_A3_per_A2": 0.39, "repeat's_area_A2": 20.5, "the_boundary's_plane_is": "a mirror", "disturbed_atoms_per_nm2": 34.2, "net_bonds_missing_per_nm2": 9.8, "shortest_distances_A": {"bicrystal": {"Mo–Mo": 3.16, "Mo–Si": 2.44, "Si–Si": 2.26}, "bulk": {"Mo–Mo": 3.2, "Mo–Si": 2.6, "Si–Si": 2.58}}}, "structure_at_4.89_guests_per_nm2": {"guest's_place_among_the_atoms_between_counted_from_0": 14, "repeat_in_the_plane_A": [[4.528, 0.0, 0.0], [0.0, 4.5174, 0.0]], "lower_crystal": {"fills_the_heights_below_A": 3.788, "vectors_A": [[0.0, 4.5174, 0.0], [-4.528, 0.0, 0.0], [2.264, 1.1347, 1.9591]], "atoms_A": [["Mo", 3.4, 3.955, 6.07], ["Si", 3.4, 1.687, 7.384], ["Si", 3.4, -0.542, 8.674]]}, "atoms_between_A": [["Mo", 1.136, 2.819, 4.117], ["Si", 3.4, 1.702, 4.752], ["Si", 1.136, 0.545, 5.414], ["Mo", 3.401, 3.952, 6.081], ["Si", 1.137, 2.831, 6.709], ["Si", 3.401, 1.685, 7.396], ["Mo", 1.137, 0.563, 8.024], ["Si", 3.399, 3.964, 8.691], ["Si", 1.139, 2.801, 9.349], ["Mo", 3.397, 1.691, 10.019], ["Si", 1.132, 0.529, 10.535], ["Si", 3.411, 3.96, 11.349], ["Mo", 1.136, 2.784, 11.865], ["Si", 3.403, 1.897, 12.753], ["Cl", 1.236, 0.584, 13.162], ["Mo", 3.095, 3.946, 14.275], ["Si", 0.726, 0.42, 15.3], ["Si", 3.113, 1.712, 15.509], ["Mo", 0.854, 2.741, 16.376], ["Si", 3.109, 3.9, 16.918], ["Si", 0.865, 0.499, 17.727], ["Mo", 3.12, 1.639, 18.288], ["Si", 0.855, 2.754, 18.918], ["Si", 3.123, 3.901, 19.589], ["Mo", 0.858, 0.503, 20.263], ["Si", 3.122, 1.624, 20.881], ["Si", 0.859, 2.772, 21.56], ["Mo", 3.123, 3.893, 22.207], ["Si", 0.859, 0.489, 22.857], ["Si", 3.123, 1.643, 23.521], ["Mo", 0.859, 2.761, 24.168]], "upper_crystal": {"fills_the_heights_above_A": 24.488, "vectors_A": [[0.0, -4.5174, 0.0], [4.528, 0.0, 0.0], [-2.264, -1.1347, 1.9591]], "atoms_A": [["Mo", 0.859, 0.516, 20.247], ["Si", 0.859, 2.784, 21.561], ["Si", 0.859, 5.013, 22.852]]}}, "run_times": ["r²SCAN relaxation between two leads, in our DFT code, 4 runs (53 to 212 atoms): 10 to 21 s each on one H200.", "r²SCAN relaxation of a bicrystal and its third vector, in our DFT code, 4 runs (84 to 168 atoms): 9 to 14 s each on one H200.", "r²SCAN transmission in our DFT code (428 atoms): 889 s on one H100.", "PBEsol transmission in our DFT code (428 atoms): 533 s on one H100.", "LAK transmission in our DFT code (428 atoms): 1,266 s on one H100.", "r²SCAN transmission in our DFT code, 2 runs (107 to 214 atoms): 742 to 2,250 s each on 32 vCPUs (AMD EPYC, Intel Xeon).", "PBEsol transmission in our DFT code, 2 runs (107 to 214 atoms): 753 to 2,613 s each on 32 vCPUs (Intel Xeon).", "LAK transmission in our DFT code, 2 runs (107 to 214 atoms): 1,507 to 6,147 s each on 32 vCPUs (Intel Xeon).", "r²SCAN relaxation of a bicrystal and its third vector, in our DFT code, 2 runs (42 atoms): 14 to 75 s each on 16 vCPUs (AMD EPYC).", "r²SCAN transmission in our DFT code, 2 runs (107 atoms): 157 to 415 s each on one H200.", "PBEsol transmission in our DFT code, 2 runs (107 atoms): 98 to 219 s each on one H200.", "LAK transmission in our DFT code, 2 runs (107 atoms): 167 to 2,341 s each on one H200."]}